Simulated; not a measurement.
{"formula": "Ba3ZnNb2O9", "space_group": "P-3m1", "property": "point defect", "of": {"defect": "K on Ba's site", "site": ["Ba", "2d", "1/3", "2/3", 0.3352]}, "method": {"name": "HSE06 supercell at one k-point, with the atoms held where r²SCAN left them after a search in PBEsol, and corrected for its size", "program": "VASP 6.6.1, with our DFT code for the band gap and the permittivities, and pydefect 0.10.1 for the correction", "known_error": "Only two deep acceptors' levels were checked, which were 0.06 and 0.13 eV deeper than measured; it binds localised holes less deeply than our study in r²SCAN, by up to 2 eV in the widest gaps."}, "notes": ["This K has no valence electron left to give once the defect's charge is −1, so at +1 the further holes are on the host's atoms. Only the nearest neighbours are listed, so longer bonds may be left out.", "In such a compound of Nb, HSE06's gap may be too wide as well as too narrow, and the levels' depths err with it.", "The remaining notes are on the crystal's structure and ground state.", "In a wide-gap oxide of Ti, V, Nb, Ta, Mo or W, the gap in r²SCAN is typically 0 to 15% below the measured edge of absorption, by our tests."], "caution": "Some of these results are doubtful; see the notes after them.", "structure": {"cell": {"a": 5.789, "c": 7.11}, "sites": [["Ba", "1a", 0, 0, 0], ["Ba", "2d", "1/3", "2/3", 0.3352], ["Zn", "1b", 0, 0, 0.5], ["Nb", "2d", "1/3", "2/3", 0.8227], ["O", "3e", 0.5, 0, 0], ["O", "6i", 0.1722, 0.8278, 0.6757]], "relaxed_in": "r²SCAN", "starting_structure": "a calculated one from the Materials Project"}, "values": {"host_band_gap_eV": 4.35, "stable_charges": null, "transition_levels": [{"charges": "+1/-1", "above_valence_band_eV": null, "below_conduction_band_eV": null}]}, "ground_state": {"method": "r²SCAN", "program": "our DFT code", "energy_above_hull_meV_per_atom": 0, "magnetic_order": "none"}, "notes_on_the_results": {"notes": ["Charges from +1 to −1 were calculated, in a supercell of 90 atoms whose images lie 10.0 Å apart. There, at one mean-value k-point, away from Γ, VASP relaxed ten defect structures with PBEsol, and then, with r²SCAN, the best at each charge that the defect held. A relaxation stops, often at its first step in the second functional, once it is predicted to gain under 4 meV more in the first or 8 meV in the second, and that gain is counted. One that runs out of steps may have up to 50 meV left. The size correction (after Kumagai and Oba) uses a static permittivity of 36 to 60 by axis. Of two sites it is on the one that is lowest at a charge of −1, by 0.13 eV in PBEsol. Its other charges were started only there, and on another site its levels may differ.", "VASP then ran HSE06 on three of the defect's structures and on the perfect cell, with the atoms held. Those are the states that were stable in r²SCAN or might become so, and the hybrid hasn't tested any other charge. The valence-band top is the perfect cell's highest level, moved by r²SCAN's step from its k-point to the true top, and the gap of 4.4 eV is HSE06's by our DFT code.", "The study in r²SCAN has these doubts. A hole traps itself beside it by 0.59 eV, and in the perfect crystal by 0.48 eV, so the defect hardly binds it, and the energy and levels at a charge of 0 aren't counted. The hybrid ran only on its structures, so a level beside a charge of 0 isn't settled here either.", "As the Fermi level rises through the gap, the defect's charge seems to go from +1 to −1. (+1/−1) isn't settled, and came out 0.68 eV above the valence-band top and 3.68 eV below the conduction-band bottom. It takes more than one electron at once (negative U), and there the charge 0 lies 0.21 eV higher.", "Counting from the valence-band top, the study from r²SCAN's energies, in the same gap, has (+1/0) at 0.57 eV; (0/−1) at 0.59 eV. That study's energy at a charge of 0 isn't plain r²SCAN's, whose self-interaction tends to spread a carrier. The trapped hole's energy is taken from its orbital, as calculated in the same structure without that carrier. Not all of that study's levels are settled.", "At a charge of −1, it has 12 O at 2.93 to 2.96 Å, 4 Nb at 3.43 to 3.49 Å and 3 Zn at 3.52 Å, where Ba had 12 O at 2.90 Å, 4 Nb at 3.47 to 3.53 Å and 3 Zn at 3.54 Å. At a charge of +1, it has 11 O at 2.58 to 3.04 Å and 3 Nb at 3.41 Å, where Ba had 12 O at 2.90 Å and 4 Nb at 3.47 to 3.53 Å (of which 1 Nb is now 3.98 Å away and 1 O is now 3.22 Å away), and 2 O atoms have moved 0.7 to 0.8 Å towards the defect's site, and two O have formed a bond of 1.54 Å.", "With self-interaction taken out, the study in r²SCAN traps a hole 0.59 eV from the valence-band top, at a charge of 0. Methods can differ by half an eV or more on such a carrier, even on one structure."]}, "run_times": {"this_property": ["Our DFT code, r²SCAN single point (15 atoms, 4×4×4 k-mesh): 7 s on 4 vCPUs (AMD EPYC).", "Our DFT code, HSE06 single point with band energies (15 atoms, 36 k-points, bands at 2 k-points): 39 s on 16 vCPUs (AMD EPYC).", "Our DFT code, r²SCAN single point with band energies (15 atoms, 100 k-points, bands at 4 k-points): 12 s on 4 vCPUs (AMD EPYC).", "Our DFT code, r²SCAN DFPT Γ-point phonons, permittivity and Born charges with their ground state (15 atoms, 4×4×4 k-mesh, further k-points of its own for the field's response): 24 s on 16 vCPUs (AMD EPYC).", "pydefect, finite-size charge corrections, 18 runs: 2 to 6 s each on 4 vCPUs, summing to 54 s.", "Its runs, timed or not, include those on the perfect crystal, and the semilocal search for the defect's structures."]}}